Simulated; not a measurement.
{"formula": "Ca7NbSi4O17F", "space_group": "Pc", "property": "spin–orbit splittings at the band edges", "method": {"name": "r²SCAN with spin–orbit coupling", "program": "dft", "known_error": "In our tests on 11 semiconductors with no atom heavier than tellurium, r²SCAN's split-off energies were typically 5% under the measured ones (in Carrier and Wei, arXiv:cond-mat/0403409), while its gaps are usually too narrow, and its spin splittings have had only one test against measurement (Sakano et al., arXiv:1205.3005)."}, "notes": ["The bands, and so the gap, were made self-consistent with spin–orbit coupling, with no atom moved.", "Coordinates of k are in the reciprocal axes of the conventional cell.", "The remaining notes are on the crystal's structure and ground state.", "In a wide-gap oxide of Ti, V, Nb, Ta, Mo or W, the gap in r²SCAN is typically 0 to 15% below the measured edge of absorption, by our tests."], "structure": {"cell": {"a": 7.382, "b": 10.436, "c": 10.824, "beta": 109.7}, "sites": [["Ca", "2a", 0, 0.1197, 0], ["Ca", "2a", 0.1358, 0.3345, 0.7345], ["Ca", "2a", 0.2054, 0.1479, 0.3773], ["Ca", "2a", 0.3299, 0.3643, 0.152], ["Ca", "2a", 0.5132, 0.1294, 0.9783], ["Ca", "2a", 0.647, 0.3466, 0.7478], ["Ca", "2a", 0.7135, 0.1677, 0.3908], ["Nb", "2a", 0.8258, 0.3603, 0.1271], ["Si", "2a", 0.0321, 0.4321, 0.4495], ["Si", "2a", 0.3347, 0.0535, 0.6924], ["Si", "2a", 0.4492, 0.4458, 0.4323], ["Si", "2a", 0.8959, 0.0581, 0.7018], ["O", "2a", 0.0158, 0.2805, 0.4687], ["O", "2a", 0.0565, 0.2629, 0.1862], ["O", "2a", 0.1131, 0.0306, 0.6942], ["O", "2a", 0.2602, 0.4733, 0.4776], ["O", "2a", 0.3155, 0.002, 0.5481], ["O", "2a", 0.3912, 0.2021, 0.727], ["O", "2a", 0.4181, 0.4694, 0.8011], ["O", "2a", 0.4561, 0.0348, 0.3138], ["O", "2a", 0.4541, 0.2974, 0.3941], ["O", "2a", 0.6244, 0.4877, 0.5627], ["O", "2a", 0.6418, 0.271, 0.1788], ["O", "2a", 0.7518, 0.2797, 0.9635], ["O", "2a", 0.7622, 0.0058, 0.5608], ["O", "2a", 0.8745, 0.2091, 0.7253], ["O", "2a", 0.9067, 0.4871, 0.3052], ["O", "2a", 0.9031, 0.0236, 0.3302], ["O", "2a", 1.0053, 0.4953, 0.0756], ["F", "2a", 0.233, 0.2528, 0.9564]], "relaxed_in": "r²SCAN", "starting_structure": "a measured one from the Crystallography Open Database"}, "values": {"r²SCAN_gap_without_the_coupling_eV": 4.39, "r²SCAN_gap_with_the_coupling_eV": 4.37, "valence_top_at": "zone-boundary point k = (0.5, 0.5, 0)", "conduction_bottom_at": "near k = (0, 0.17, 0)", "valence_spin_splitting_meV": 0, "valence_spin_splitting_coefficient_α_eV_Å": "under 0.05", "conduction_spin_splitting_meV": 4, "conduction_spin_splitting_coefficient_α_eV_Å": "under 0.05"}, "ground_state": {"method": "r²SCAN", "program": "dft", "energy_above_hull_meV_per_atom": 0, "magnetic_order": "none"}, "notes_on_the_results": {"notes": ["Without the coupling, neither edge is a threefold level that lies clear of the other bands, so no split-off energy is given.", "Spins at the valence edge: the band's two branches lie within 1 meV of each other. Near the zone-boundary point k = (0.5, 0.5, 0) they have no splitting that is linear in k, or one with a coefficient under 0.05 eV Å.", "Spins at the conduction edge: the band's two branches lie 4.3 meV apart. The edge lies 0.100 Å⁻¹ from Γ, where time reversal makes them meet, and 1.2 meV lower than the band there. Near Γ they have no splitting that is linear in k, or one with a coefficient under 0.05 eV Å. The fit gives about 0.025, which is too small to be resolved here."]}, "run_times": {"this_property": ["r²SCAN+SOC single point with band energies (60 atoms, 20 k-points, with a search for the band edges over many further k-points): 8.8 min on 16 vCPUs (AMD EPYC)."]}}